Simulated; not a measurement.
{"formula": "SrAu11Zn", "space_group": "C2/m", "property": "Mössbauer parameters", "of": {"nucleus": "197Au"}, "method": {"name": "r²SCAN", "program": "dft", "known_error": "Those of linear gold(I) were 11 to 38% too small, and those of square-planar gold(III) up to 1.9 mm/s off, most of all where the measured one is near zero."}, "notes": ["Spin–orbit coupling is left out, which can move the gradients at and beside Au. In our tests it moved some heavy elements' by next to nothing, and Bi's in Bi₂Se₃ by over half.", "Where the asymmetry is near 1, the signs and Vzz's axis say little."], "values": {"sites": {"Au1": {"isomer_shift_mm_per_s": null, "quadrupole_splitting_mm_per_s": 1.94, "Vzz_1e21_V_per_m2": 18.2, "asymmetry": 0.2, "Vzz_axis": "at 54° to its shortest bond (to Zn)"}, "Au2": {"isomer_shift_mm_per_s": null, "quadrupole_splitting_mm_per_s": -2.23, "Vzz_1e21_V_per_m2": -18.6, "asymmetry": 0.93, "Vzz_axis": "at 24° to its shortest bond (to Au)"}, "Au3": {"isomer_shift_mm_per_s": null, "quadrupole_splitting_mm_per_s": -2.02, "Vzz_1e21_V_per_m2": -19.0, "asymmetry": 0.03, "Vzz_axis": "at 37° to its shortest bond (to Zn)"}, "Au4": {"isomer_shift_mm_per_s": null, "quadrupole_splitting_mm_per_s": -1.41, "Vzz_1e21_V_per_m2": -12.5, "asymmetry": 0.65, "Vzz_axis": "at 25° to its shortest bond (to Au)"}}}, "structure": {"cell": {"a": 5.524, "b": 13.374, "c": 7.076, "beta": 109.22}, "sites": [["Sr", "2a", 0, 0, 0], ["Au", "2c", 0, 0, 0.5], ["Au", "4e", 0.25, 0.25, 0], ["Au", "8j", 0.0871, 0.3936, 0.2235], ["Au", "8j", 0.156, 0.1741, 0.3518], ["Zn", "2d", 0, 0.5, 0.5]], "relaxed_in": "r²SCAN", "starting_structure": "a calculated one from the Alexandria database"}, "ground_state": {"method": "r²SCAN", "program": "dft", "energy_above_hull_meV_per_atom": 9, "magnetic_order": "none"}, "notes_on_the_results": {"notes": ["The parameters are for atoms at rest. Velocities are for the γ ray of 77.3 keV. The splitting has the sign of eQVzz, for the ground level's tabulated quadrupole moment Q of +547 mb (Stone, IAEA, INDC(NDS)-0833, 2021). A site's number counts its element's sites in the structure's order.", "At Au1 the isomer shift comes out as +0.57 mm/s.", "At Au2 the isomer shift comes out as +0.41 mm/s.", "At Au3 the isomer shift comes out as +0.93 mm/s.", "At Au4 the isomer shift comes out as +0.45 mm/s.", "By Löwdin's projections in the DFT code, Au1's d orbitals hold 9.73 electrons, and dxy + dx²−y² − (dxz + dyz)/2 − dz² is −0.02, with z along the axis of Vzz; Au2's d orbitals hold 9.74 electrons, and dxy + dx²−y² − (dxz + dyz)/2 − dz² is +0.02, with z along the axis of Vzz; Au3's d orbitals hold 9.76 electrons, and dxy + dx²−y² − (dxz + dyz)/2 − dz² is +0.03, with z along the axis of Vzz. These counts move charge from anions to cations, so they compare only between sites with like neighbours, and to about 0.03 electron. A positive imbalance makes Vzz more positive, but uneven p orbitals, which aren't counted, often outweigh it.", "The isomer shift is against a source in Pt, from the density at the nucleus by a straight line that is fitted to the measured shifts of 12 sites. It misses those by nearly a fifth of their range, so the shift isn't given as a value."]}, "run_times": {"this_property": ["r²SCAN single point with electric field gradients (13 atoms, 864 k-points): 1.9 min on 16 vCPUs (Intel Xeon).", "r²SCAN single point with electric field gradients on a coarser k-mesh as a check (13 atoms, 420 k-points): 48 s on 4 vCPUs (Intel Xeon).", "r²SCAN single point (13 atoms, 420 k-points): 39 s on 16 vCPUs (AMD EPYC).", "Together these used 45 vCPU-minutes."]}}